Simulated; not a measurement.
{"formula": "RbF", "space_group": "Fm-3m", "property": "the elastic constants, and the bulk, shear and Young's moduli", "method": {"name": "small strains, starting from the crystal as relaxed in r²SCAN+rVV10", "program": "our DFT code", "run_in": "r²SCAN+rVV10", "as_run": ["Our DFT code strained the relaxed crystal, in r²SCAN+rVV10."], "in_general": "The cell is strained slightly along each independent direction, its atoms are relaxed, and the elastic constants are read from the stresses, in the ground state's own method and magnetic order. The moduli are Hill's means for a dense polycrystal at 0 K. They say how a perfect crystal gives at first, and nothing of when it yields or breaks. Our DFT code, VASP or ABINIT gives the forces and stresses, and our own scripts fit the constants to them. Outside our DFT code they also relax the atoms, and they correct VASP's stress for its cutoff."}, "notes": ["Our DFT code strained the relaxed crystal, in r²SCAN+rVV10."], "caution": "Some of these results are doubtful; see the notes after them.", "values": {"bulk_modulus_in_GPa": 33, "shear_modulus_in_GPa": 15, "Young's_modulus_in_GPa": 38}, "structure": {"cell": {"a": 5.588}, "sites": [["Rb", "4a", 0, 0, 0], ["F", "4b", 0.5, 0.5, 0.5]], "relaxed_in": "r²SCAN+rVV10", "starting_structure": "a measured one from the Crystallography Open Database"}, "notes_on_the_results": {"notes": ["Elastic constants in GPa (atoms relaxed under strains of about 1%): C₁₁ = 73.2, C₁₂ = 12.9, C₄₄ = 8.5.", "A polycrystal, by Hill's mean: bulk modulus 33.0 GPa, shear modulus 14.5 GPa, Young's modulus 38.0 GPa, Poisson's ratio 0.31. The crystal is so anisotropic that the mean is only a rough guide, since Reuss's and Voigt's bounds put the shear modulus between 11.9 and 17.2 GPa."]}, "run_times": {"this_calculation": ["Our DFT code, r²SCAN+rVV10 relaxation in a fixed cell for the elastic constants, 2 runs (2 atoms, 432 k-points, 1 step): 4 s each on 4 vCPUs (Intel Xeon)."]}}